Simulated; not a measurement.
{"formula": "C5H3N3", "space_group": "P2_12_12_1", "property": "spin–orbit splittings at the band edges", "method": {"name": "r²SCAN with spin–orbit coupling", "program": "dft", "known_error": "In our tests on 11 semiconductors with no atom heavier than tellurium, r²SCAN's split-off energies were typically 5% under the measured ones (in Carrier and Wei, arXiv:cond-mat/0403409), while its gaps are usually too narrow, and its spin splittings have had only one test against measurement (Sakano et al., arXiv:1205.3005)."}, "notes": ["The bands, and so the gap, were made self-consistent with spin–orbit coupling, with no atom moved.", "Coordinates of k are in the reciprocal axes of the conventional cell.", "The remaining notes are on the crystal's structure and ground state.", "In a crystal of molecules, the gap in r²SCAN+rVV10 was typically 35 to 45% narrower than by G₀W₀ in our tests."], "caution": "The crystal's structure or ground state is in some doubt; see the notes after the results.", "structure": {"cell": {"a": 3.696, "b": 8.033, "c": 15.639}, "sites": [["C", "4a", 0.0474, 0.0846, 0.4002], ["C", "4a", 0.0533, 0.5278, 0.4178], ["C", "4a", 0.1163, 0.258, 0.3821], ["C", "4a", 0.1463, 0.5541, 0.7909], ["C", "4a", 0.2363, 0.5733, 0.3439], ["H", "4a", -0.0469, 0.6205, 0.4623], ["H", "4a", -0.0001, 0.5275, 0.7323], ["H", "4a", 0.214, 0.2977, 0.8285], ["N", "4a", -0.0094, 0.9444, 0.4094], ["N", "4a", -0.0087, 0.3689, 0.4378], ["N", "4a", 0.2052, 0.7143, 0.8092]], "relaxed_in": "r²SCAN+rVV10", "starting_structure": "a measured one from the Crystallography Open Database"}, "values": {"r²SCAN_gap_without_the_coupling_eV": 3.51, "r²SCAN_gap_with_the_coupling_eV": 3.51, "valence_top_at": "Γ", "conduction_bottom_at": "near k = (0, 0.21, 0)", "valence_spin_splitting_meV": 0, "valence_spin_splitting_coefficient_α_eV_Å": "under 0.05", "conduction_spin_splitting_meV": 0}, "ground_state": {"method": "r²SCAN+rVV10", "program": "dft", "energy_above_hull_meV_per_atom": 335, "magnetic_order": "none"}, "notes_on_the_results": {"notes": ["Without the coupling, neither edge is a threefold level that lies clear of the other bands, so no split-off energy is given.", "Spins at the valence edge: the band's two branches lie within 1 meV of each other. Near Γ they have no splitting that is linear in k, or one with a coefficient under 0.05 eV Å.", "Spins at the conduction edge: the band's two branches lie within 1 meV of each other. The edge lies 0.163 Å⁻¹ from Γ, where time reversal makes them meet, and 2.4 meV lower than the band there. That is more than the splitting, so the edge has been moved by something else, and no linear coefficient describes it.", "The remaining notes are on the crystal's structure and ground state.", "Its volume ends 10% smaller and its cell's a ends 7% shorter than in the measured structure from which it began. The calculation leaves out thermal and zero-point expansion."]}, "run_times": {"this_property": ["r²SCAN single point (44 atoms, 20 k-points): 22 s on 4 vCPUs (AMD EPYC).", "r²SCAN single point (44 atoms, 80 k-points): 17 s on 16 vCPUs (AMD EPYC).", "r²SCAN single point with band energies, 2 runs (44 atoms, 20 k-points): 10 s (bands at 15 k-points) and 18 s (bands at 44 k-points) on 16 vCPUs (AMD EPYC).", "r²SCAN+SOC single point with band energies (44 atoms, 20 k-points, with a search for the band edges over many further k-points): 1.7 min on 16 vCPUs (AMD EPYC).", "Together these used 41 vCPU-minutes."]}}